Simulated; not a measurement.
{"title": "GeH₄(g) → GeH₃* + H*, at an atom of a step's edge and a top atom bonded to it (bare Si and bare C) on otherwise H-covered 4H-SiC(000-1) with bilayer steps", "sort": "dissociative adsorption", "process": "epitaxy on 4H-SiC from the vapour, or its doping, pretreatment or contamination", "equation": "GeH₄(g) → GeH₃* + H*", "surface": "H-covered 4H-SiC(000-1) with bilayer steps: the face that ends in C, with a strip of the top bilayer, four zigzag chains wide, that runs along ⟨11-20⟩ and repeats every eight. The slab is two atomic layers thinner between the strips. The site is at the edge that ends in atoms with one dangling bond each. At the other edge, a top atom of Si is bonded to the lower terrace, and one of C bears two H. The terraces are far narrower than an off-axis wafer's, and only one of the polytype's two sorts of bilayer is on top. Each dangling bond bears H, except at the reacting site. The site is an atom of a step's edge and a top atom bonded to it (Si and C), which are bare. What it costs to uncover a site isn't counted. In the equation, * marks a group on the surface.", "molecules": ["germane"], "series": [{"series": "dissociative adsorption, as the reaction changes (crystal: 4H-SiC; face: (000-1) with bilayer steps; cover of the other sites: H; at an atom of a step's edge and a top atom bonded to it (bare Si and bare C))", "what_changes": "the reaction", "here": "GeH₄(g) → GeH₃* + H*"}, {"series": "dissociative adsorption, as the site changes (reaction: GeH₄(g) → GeH₃* + H*; crystal: 4H-SiC; face: (000-1) with bilayer steps; cover of the other sites: H)", "what_changes": "the site", "here": "at an atom of a step's edge and a top atom bonded to it (bare Si and bare C)"}, {"series": "dissociative adsorption, as the face changes (reaction: GeH₄(g) → GeH₃* + H*; crystal: 4H-SiC; cover of the other sites: H; site: an atom of a step's edge and a top atom bonded to it)", "what_changes": "the face", "here": "(000-1) with bilayer steps, at an atom of a step's edge and a top atom bonded to it (bare Si and bare C)"}], "method": {"slab": "The slab has 6 atomic layers, and was built at the bulk's r²SCAN+rVV10 lattice constants. Its lowest two layers are held, as is the underside's ending of H. The top's reconstruction and cover were chosen, and weren't tested against others. For this record DFT relaxed all but the 96 held atoms of the slab's 230 (Si₈₀C₈₀H₇₀), in a periodic cell of 12.30 by 21.30 Å at 90° (2.62 nm²) that is 25 Å high.", "dft": "Plane-wave PAW DFT in our DFT code, with a cutoff of 510 eV (around which the plane waves fade out), the single k-point (0.25, 0.25), Gaussian smearing of 0.02 eV and a dipole correction. Each gas is one molecule in a box, at the same cutoff. Structures were converged on r²SCAN+rVV10's own forces, to 0.03 eV/Å unless a doubt says otherwise, by our optimiser, in which a learned potential only chooses the next point. Each energy is then a single point with a search for lower electronic states, magnetic ones included. The values in HSE06-D3(BJ), rev-vdW-DF2, RPBE and ωB97M-V are such single points on r²SCAN+rVV10's structures, and not those methods' own minima or saddles. RPBE has no dispersion term, so can put a state that dispersion binds, as it does a large adsorbed molecule, far too high. The values on a finer k-mesh are single points on the same structures. VASP 6.6.1 repeated r²SCAN+rVV10's single points, with its own PAW datasets and a cutoff of 600 eV.", "search": "Paths were searched with the potential PET-MAD (PET-MAD-S 1.6, learned from r²SCAN without spin), with D3(BJ) added. From 2 choices of reacting atoms it relaxed 96 poses with the bonds half made, tried to climb from 5 of them to saddles, and drove the bonds from 10 other starts, and found 7 paths, repeats included. The choices were of these sorts: GeH₃ goes to the Si atom and H to the C atom; GeH₃ goes to the C atom and H to the Si atom. 2 of the lowest paths were then tried in DFT. The record gives one that runs downhill from the gas if there is one, and otherwise the lowest, preferring those without side reactions. Each saddle has a negative curvature in DFT, and was followed down on both sides. A lower path, or another reaction altogether, may exist. Any barrier between the gas and the path's start wasn't searched for in DFT.", "zero_point_terms": "They are harmonic, from the vibrations of 15 atoms at and around the reacting bonds, with all the others held. Each is for r²SCAN+rVV10's own states, and needn't suit a method whose value is between others.", "warnings": "The optimiser's points go through the program's interface for dynamics, which can warn of a trajectory's energy whenever the search jumps to an unrelated structure. A real change of electronic state at a given structure shows against its single point, and is then listed as a doubt."}, "known_errors": ["This sort of step missed our check against measurements. Against 3 measured activation energies of hydrides' and HCl's sticking on Si(001) and Ge(001), with zero-point terms added and the lowest of our mechanisms for each, r²SCAN+rVV10 was off by 0.33 eV on average (98% of their mean size), and too low in each. On the same structures the error was 0.26 eV (77%) in HSE06-D3(BJ), 0.21 eV (62%) in rev-vdW-DF2, 0.19 eV (57%) in RPBE. An apparent activation energy of sticking is only a rough measure of the saddle's energy from the gas.", "In 94 random steps of this kind, a second search with two to four times the tries found a path more than 0.1 eV lower, or one with no barrier, in 6, where barriers averaged 1.0 eV. Six slower ones hadn't ended, and neither search can find a mechanism that wasn't among its routes.", "On our structures, mostly of non-metals, VASP's single points repeated 133 of r²SCAN+rVV10's barriers to 0.008 eV on average (1% of their mean size), and 159 reaction energies to 0.012 eV (1%). A finer k-mesh moved such values by under 0.01 eV on average (under 1%), and by 0.17 eV at most.", "Energies are electronic ones, extrapolated to no smearing, with no zero-point, thermal or entropy terms and no spin–orbit coupling. They hold for this slab and coverage, and the slab's size wasn't varied for this case."], "reacting_bonds": {"site_and_mechanism": "GeH₃ goes to the C atom and H to the Si atom", "bonds_to_form": ["Ge231–C2", "H232–Si19"], "bonds_to_break": ["Ge231–H232"]}, "outcome": "One saddle was found on the path.", "values": [{"quantity": "barrier", "definition": "The energy of the saddle less that of the path's start.", "eV": {"r²SCAN+rVV10": 0.35, "HSE06-D3(BJ)": 0.3, "rev-vdW-DF2": 0.35, "RPBE": 0.33, "ωB97M-V": 0.39, "r²SCAN+rVV10 on a finer k-mesh": 0.35, "r²SCAN+rVV10 in VASP": 0.34}, "agreement": "The slab's 4 methods with dispersion span 0.09 eV, or 26% of r²SCAN+rVV10's value.", "zero_point_term_to_add_eV": {"r²SCAN+rVV10": 0.0}}, {"quantity": "saddle's energy from the gas", "definition": "The energy of the saddle less that of the reactants apart. It's negative where the saddle lies below the gas's level.", "eV": {"r²SCAN+rVV10": -0.03, "HSE06-D3(BJ)": -0.21, "rev-vdW-DF2": 0.01, "RPBE": 0.51, "ωB97M-V": -0.01, "r²SCAN+rVV10 on a finer k-mesh": -0.03, "r²SCAN+rVV10 in VASP": -0.04}, "agreement": "The slab's 4 methods with dispersion lie on both sides of zero, and span 0.22 eV.", "zero_point_term_to_add_eV": {"r²SCAN+rVV10": 0.04}}, {"quantity": "reverse barrier", "definition": "The energy of the saddle less that of the path's end.", "eV": {"r²SCAN+rVV10": 2.86, "HSE06-D3(BJ)": 2.88, "rev-vdW-DF2": 2.75, "RPBE": 2.6, "ωB97M-V": 3.03, "r²SCAN+rVV10 on a finer k-mesh": 2.86, "r²SCAN+rVV10 in VASP": 2.88}, "agreement": "The slab's 4 methods with dispersion span 0.28 eV, or 10% of r²SCAN+rVV10's value.", "zero_point_term_to_add_eV": {"r²SCAN+rVV10": -0.06}}, {"quantity": "largest rise", "definition": "Each method's own largest rise from one state to a later one, between the reactants and the products, among the states that it calculated. In r²SCAN+rVV10 it's from the path's start to the saddle.", "eV": {"r²SCAN+rVV10": 0.35, "HSE06-D3(BJ)": 0.3, "rev-vdW-DF2": 0.35, "RPBE": 0.51, "ωB97M-V": 0.39, "r²SCAN+rVV10 on a finer k-mesh": 0.35, "r²SCAN+rVV10 in VASP": 0.34}, "agreement": "The slab's 4 methods with dispersion span 0.09 eV, or 26% of r²SCAN+rVV10's value.", "zero_point_term_to_add_eV": {"r²SCAN+rVV10": 0.0}}, {"quantity": "adsorption energy", "definition": "The energy of the path's start less that of the reactants apart. It's negative where the gas binds, before it reacts. Only places near the reacting sites were searched.", "eV": {"r²SCAN+rVV10": -0.37, "HSE06-D3(BJ)": -0.51, "rev-vdW-DF2": -0.34, "RPBE": 0.18, "ωB97M-V": -0.4, "r²SCAN+rVV10 on a finer k-mesh": -0.37, "r²SCAN+rVV10 in VASP": -0.38}, "agreement": "The slab's 4 methods with dispersion agree on the sign, and span 0.17 eV, or 46% of r²SCAN+rVV10's value. RPBE, without dispersion, has the opposite sign to r²SCAN+rVV10.", "zero_point_term_to_add_eV": {"r²SCAN+rVV10": 0.04}}, {"quantity": "reaction energy", "definition": "The energy of the path's end less that of the reactants apart. It's negative where the step releases energy. The product is the minimum in which this path ends, and may not be the lowest.", "eV": {"r²SCAN+rVV10": -2.89, "HSE06-D3(BJ)": -3.08, "rev-vdW-DF2": -2.74, "RPBE": -2.09, "ωB97M-V": -3.04, "r²SCAN+rVV10 on a finer k-mesh": -2.89, "r²SCAN+rVV10 in VASP": -2.92}, "agreement": "The slab's 4 methods with dispersion agree on the sign, and span 0.34 eV, or 12% of r²SCAN+rVV10's value. RPBE, without dispersion, has the same sign as r²SCAN+rVV10.", "zero_point_term_to_add_eV": {"r²SCAN+rVV10": 0.1}}], "rate_constants": {"about": "log₁₀ of rates in s⁻¹ over one saddle at one site, by harmonic transition-state theory. Each takes its method's energies, and r²SCAN+rVV10's quantum vibrations of the atoms that the zero-point terms cover, with those under 50 cm⁻¹ raised to that. The spread is that of the methods with dispersion. It isn't the whole error, since tunnelling, other paths, anharmonic motion and the other atoms' entropy are left out. None is given where a barrier is too low for the theory, or from a molecule that the method binds by under 3kT. They haven't been checked against measurements, and aren't rates of growth or etching.", "tables": [{"of": "From the gas over the saddle. It's for a free site and an ideal gas at 1 Torr, and holds while adsorbed molecules mostly desorb again. None is given where they would mostly fill the site.", "rates": [{"celsius": 1100, "log10_per_second": {"r²SCAN+rVV10": 2.5, "HSE06-D3(BJ)": 3.1, "rev-vdW-DF2": 2.3, "RPBE": 0.5, "ωB97M-V": 2.4}, "spread_in_decades": 0.8}, {"celsius": 1350, "log10_per_second": {"r²SCAN+rVV10": 2.6, "HSE06-D3(BJ)": 3.2, "rev-vdW-DF2": 2.5, "RPBE": 0.9, "ωB97M-V": 2.6}, "spread_in_decades": 0.7}, {"celsius": 1600, "log10_per_second": {"r²SCAN+rVV10": 2.7, "HSE06-D3(BJ)": 3.2, "rev-vdW-DF2": 2.6, "RPBE": 1.3, "ωB97M-V": 2.7}, "spread_in_decades": 0.6}]}, {"of": "From the path's start over the saddle. The molecule can desorb instead, so this doesn't rank gases by how readily they react.", "rates": [{"celsius": 1100, "log10_per_second": {"r²SCAN+rVV10": null, "HSE06-D3(BJ)": 10.5, "rev-vdW-DF2": null, "RPBE": null, "ωB97M-V": 10.2}}, {"celsius": 1350, "log10_per_second": {"r²SCAN+rVV10": null, "HSE06-D3(BJ)": 10.7, "rev-vdW-DF2": null, "RPBE": null, "ωB97M-V": null}}]}, {"of": "Backwards from the path's end over the saddle.", "rates": [{"celsius": 1100, "log10_per_second": {"r²SCAN+rVV10": 2.6, "HSE06-D3(BJ)": 2.5, "rev-vdW-DF2": 3.0, "RPBE": 3.6, "ωB97M-V": 2.0}, "spread_in_decades": 1.0}, {"celsius": 1350, "log10_per_second": {"r²SCAN+rVV10": 4.2, "HSE06-D3(BJ)": 4.2, "rev-vdW-DF2": 4.5, "RPBE": 5.0, "ωB97M-V": 3.7}, "spread_in_decades": 0.8}, {"celsius": 1600, "log10_per_second": {"r²SCAN+rVV10": 5.4, "HSE06-D3(BJ)": 5.3, "rev-vdW-DF2": 5.7, "RPBE": 6.1, "ωB97M-V": 4.9}, "spread_in_decades": 0.8}]}]}, "states": {"about": "All of these are r²SCAN+rVV10's, unless a key names another method. An atom's number is its place in the cell, and a bonded neighbour is any atom within about 1.3 times the sum of the covalent radii, which at a saddle can be a mere contact. Energies count from the surface before the step, with any arriving gas far away. An imaginary wavenumber is from DFT's curvature along a direction that the optimiser's model gave, so its size is a lower limit. Stiff vibrations are the harmonic ones above 1300 cm⁻¹, of the atoms around the reacting bonds alone. A slab's gap and edges are those of the whole thin slab at its k-points, surface states and underside included, so they aren't the material's own. Those points omit Γ, so they can overstate even the slab's gap, and serve only to compare states. Where a molecule has no bound empty level, its LUMO is a state of its box. The dipole is the whole cell's, and is positive where its positive end is on top.", "in_order": [{"state": "the surface before the step", "is": "a minimum", "stiff_vibrations_per_cm": [2124, 3048], "bonded_neighbours_Å": {"C2": "Si19 1.74, Si18 1.82, Si22 1.85", "Si19": "C2 1.74, C3 1.83, C47 1.83"}, "bader_charges_e": {"C2": -2.78, "Si19": 2.72}, "gap_eV": {"r²SCAN+rVV10": 2.13, "HSE06-D3(BJ)": 2.8}, "band_edges_from_the_vacuum_eV": {"r²SCAN+rVV10": {"highest_filled": -4.41, "lowest_empty": -2.27}, "HSE06-D3(BJ)": {"highest_filled": -4.8, "lowest_empty": -2.0}}, "dipole_e_Å": 2.28}, {"state": "the arriving gas", "is": "a molecule of GeH₄", "lengths_Å": {"Ge231–H232": 1.52}, "stiff_vibrations_per_cm": [2165, 2175, 2176, 2176], "bonded_neighbours_Å": {"Ge231": "H232 1.52, H235 1.52, H234 1.52, H233 1.52", "H232": "Ge231 1.52"}, "bader_charges_e": {"Ge231": 1.32, "H232": -0.33}, "homo_lumo_gap_eV": {"r²SCAN+rVV10": 8.5, "HSE06-D3(BJ)": 8.66}}, {"state": "the path's start", "is": "a minimum", "energy_eV": -0.37, "lengths_Å": {"Ge231–C2": 3.79, "H232–Si19": 1.94, "Ge231–H232": 1.56}, "stiff_vibrations_per_cm": [1936, 2102, 2151, 2195, 2210, 3033], "bonded_neighbours_Å": {"C2": "Si19 1.75, Si18 1.82, Si22 1.84", "Si19": "C2 1.75, C3 1.83, C47 1.85", "Ge231": "H234 1.51, H233 1.51, H235 1.52, H232 1.56", "H232": "Ge231 1.56"}, "bader_charges_e": {"C2": -2.8, "Si19": 2.75, "Ge231": 1.35, "H232": -0.42, "sum over the atoms from the gas": 0.02}, "gap_eV": {"r²SCAN+rVV10": 2.11, "HSE06-D3(BJ)": 2.74}, "dipole_e_Å": 2.5}, {"state": "the saddle", "is": "a saddle", "energy_eV": -0.03, "lengths_Å": {"Ge231–C2": 2.71, "H232–Si19": 1.69, "Ge231–H232": 1.72}, "angles_deg": {"H232–Ge231–C2": 67, "Ge231–H232–Si19": 110}, "imaginary_wavenumber_per_cm": 199, "stiff_vibrations_per_cm": [1458, 2019, 2085, 2163, 2206, 3038], "bonded_neighbours_Å": {"C2": "Si19 1.78, Si18 1.83, Si22 1.84", "Si19": "H232 1.69, C2 1.78, C3 1.85, C47 1.85, Ge231 2.79", "Ge231": "H234 1.51, H233 1.52, H235 1.55, H232 1.72, Si19 2.79", "H232": "Si19 1.69, Ge231 1.72"}, "bader_charges_e": {"C2": -2.76, "Si19": 2.84, "Ge231": 1.41, "H232": -0.57, "sum over the atoms from the gas": -0.11}, "gap_eV": {"r²SCAN+rVV10": 2.11, "HSE06-D3(BJ)": 2.73}, "dipole_e_Å": 2.49}, {"state": "the path's end", "is": "a minimum", "energy_eV": -2.89, "lengths_Å": {"Ge231–C2": 1.96, "H232–Si19": 1.5, "Ge231–H232": 3.36}, "stiff_vibrations_per_cm": [2115, 2118, 2123, 2126, 2139, 3009], "bonded_neighbours_Å": {"C2": "Si19 1.88, Si18 1.88, Si22 1.89, Ge231 1.96", "Si19": "H232 1.50, C3 1.87, C2 1.88, C47 1.88", "Ge231": "H235 1.53, H234 1.53, H233 1.53, C2 1.96", "H232": "Si19 1.50"}, "bader_charges_e": {"C2": -2.54, "Si19": 2.87, "Ge231": 1.38, "H232": -0.71, "sum over the atoms from the gas": -0.37}, "gap_eV": {"r²SCAN+rVV10": 3.29, "HSE06-D3(BJ)": 3.89}, "dipole_e_Å": 2.34}]}, "structures": {"about": "Positions in Å of the reacting groups and the atoms that hold them, with the vacuum along +z. The slab is periodic in its plane, so two bonded atoms may be printed a cell apart. The minima and saddles are r²SCAN+rVV10's.", "the path's start": "C2 4.60 9.73 13.16; C3 7.69 9.74 13.12; Si18 3.11 8.89 12.53; Si19 6.09 9.14 12.46; Si22 4.61 11.48 12.57; C47 6.16 8.87 10.63; Ge231 6.16 6.49 14.38; H232 6.21 7.30 13.04; H233 6.78 7.38 15.44; H234 4.70 6.19 14.64; H235 6.98 5.23 14.13", "the saddle": "C2 4.60 9.73 13.16; C3 7.69 9.74 13.11; Si18 3.11 8.90 12.52; Si19 6.09 9.06 12.47; Si22 4.60 11.48 12.58; C47 6.16 8.87 10.63; Ge231 5.42 7.80 14.87; H232 6.02 7.57 13.28; H233 6.21 8.82 15.66; H234 3.94 7.69 15.15; H235 6.04 6.41 15.19", "the path's end": "C2 4.61 9.74 13.16; C3 7.69 9.73 13.12; Si18 3.08 8.87 12.51; Si19 6.15 8.87 12.51; Si22 4.61 11.52 12.53; C47 6.15 8.88 10.63; Ge231 4.65 9.65 15.11; H232 6.13 7.47 13.03; H233 5.66 10.62 15.70; H234 3.28 9.99 15.72; H235 5.03 8.24 15.56"}, "run_times": ["relaxations with the learned potential PET-MAD and D3(BJ) (230 atoms): 66 s on 8 vCPUs (AMD EPYC).", "search for the step's paths with the learned potential PET-MAD and D3(BJ) (235 atoms): 3,771 s on 16 vCPUs (Intel Xeon).", "r²SCAN+rVV10 relaxation in our DFT code, with the learned potential PET-MAD choosing the steps, 4 runs (230 to 235 atoms): 83 to 237 s each on 16 vCPUs (AMD EPYC, Intel Xeon).", "r²SCAN+rVV10 single point in our DFT code, with a search for lower electronic states, 7 runs (230 to 235 atoms): 150 to 240 s each on 16 vCPUs (AMD EPYC, Intel Xeon).", "r²SCAN+rVV10 relaxation of a molecule in our DFT code, with the learned potential PET-MAD choosing the steps (5 atoms): 18 s on 8 vCPUs (AMD EPYC).", "r²SCAN+rVV10 single point of a molecule in our DFT code, with a search for lower electronic states, 2 runs (5 atoms): 19 to 27 s each on 8 vCPUs (AMD EPYC).", "r²SCAN+rVV10 search for saddles and their ends in our DFT code, with the learned potential PET-MAD choosing the steps (235 atoms): 966 s on 16 vCPUs (AMD EPYC).", "rev-vdW-DF2 single point of a molecule in our DFT code, with a search for lower electronic states (5 atoms): 11 s on 8 vCPUs (AMD EPYC).", "RPBE single point of a molecule in our DFT code, with a search for lower electronic states (5 atoms): 6 s on 8 vCPUs (AMD EPYC).", "HSE06-D3(BJ) single point of a molecule in our DFT code, with a search for lower electronic states (5 atoms): 16 s on 8 vCPUs (AMD EPYC).", "ωB97M-V single point of a molecule in our DFT code, with a search for lower electronic states (5 atoms): 36 s on 8 vCPUs (AMD EPYC).", "rev-vdW-DF2 single point in our DFT code, with a search for lower electronic states (230 atoms): 135 s on 16 vCPUs (AMD EPYC).", "RPBE single point in our DFT code, with a search for lower electronic states (230 atoms): 126 s on 16 vCPUs (Intel Xeon).", "HSE06-D3(BJ) single point in our DFT code, with a search for lower electronic states (230 atoms): 30 s on one H200.", "ωB97M-V single point in our DFT code, with a search for lower electronic states (230 atoms): 111 s on one H200.", "r²SCAN+rVV10 single point in our DFT code, with a search for lower electronic states (230 atoms): 328 s on 32 vCPUs (AMD EPYC).", "rev-vdW-DF2 single points on 3 structures in our DFT code, with a search for lower electronic states (235 atoms): 1,787 s on 16 vCPUs (Intel Xeon).", "RPBE single points on 3 structures in our DFT code, with a search for lower electronic states (235 atoms): 978 s on 16 vCPUs (Intel Xeon).", "HSE06-D3(BJ) single points on 3 structures in our DFT code, with a search for lower electronic states (235 atoms): 2,284 s on 16 vCPUs (AMD EPYC).", "a run of our DFT code that needed more memory (235 atoms): 1,887 s on 16 vCPUs (Intel Xeon).", "ωB97M-V single points on 3 structures in our DFT code, with a search for lower electronic states (235 atoms): 12,502 s on 32 vCPUs (AMD EPYC 9755).", "r²SCAN+rVV10 single points on 3 structures in our DFT code, with a search for lower electronic states (235 atoms): 2,301 s on 32 vCPUs (AMD EPYC 9755).", "r²SCAN+rVV10 force constants by finite differences in our DFT code, 4 runs (230 to 235 atoms): 950 to 4,360 s each on 16 vCPUs (AMD EPYC, AMD EPYC 9755, Intel Xeon).", "r²SCAN+rVV10 force constants by finite differences in our DFT code (5 atoms): 53 s on 8 vCPUs (AMD EPYC)."]}